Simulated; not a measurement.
{"material": "SrZr₀.₂₅Ti₀.₇₅O₃/KTaO₃ on KTaO₃(001)", "family": "junctions of perovskite oxides", "design": {"substrate": "KTaO3", "face": "001", "first": "SrZr0.25Ti0.75O3", "second": "KTaO3"}, "junction": "SrZr₀.₂₅Ti₀.₇₅O₃/KTaO₃ on KTaO₃(001)", "structure": "perovskite", "substrate": "KTaO₃", "face": "(001)", "method": {"program": "dft", "version": "0.2.0 for most permittivities and relaxations of superlattices", "settings": "PAW at 520 eV. Each layer is relaxed in r²SCAN as a strained bulk crystal. Its band edges are those of a dielectric-dependent hybrid, which is PBE0 with its share of exact exchange set once to the inverse of the layer's electronic permittivity in r²SCAN. r²SCAN adds the shifts from a finer k-mesh and from spin–orbit coupling. The potentials at the atoms of an r²SCAN superlattice line up the two layers, whose middles are held while the interfaces relax, and the barriers are the mean of its two interfaces'."}, "check_against_measurements": {"summary": "The barrier for holes was compared with five measured junctions (Schafranek et al., 2011; Treske et al., 2015; Baniecki et al., 2017; Kim et al., 2019; Hoffmann et al., 2026), which are too few for a verdict. Two of the five are photoemission values that their authors think 0.3 and 0.4 eV too small, and two more junctions were left out since laboratories disagree. Its mean error was 0.58 eV in a value, more than the measured values' mean size of 0.34 eV, and 0.43 eV in a change between two junctions, which beats predicting no change (0.73 eV) only through one of the five. Two barriers calculated as 1.1 eV were measured as 0.16 and 0.30 eV, and one calculated as −0.54 eV as 0.15 eV. HSE06, which hadn't been chosen beforehand, did better on the same five, with 0.37 eV in a value and 0.16 eV in a change. The barrier for electrons did worse than predicting no change, with a mean error of 1.2 eV on six junctions, whose values were derived from valence offsets and gaps, or from tunnelling fits that their authors call underestimates (Kim et al., 2017 and 2019; Cho et al., 2021). Alloys and the gaps are unchecked.", "properties": {"barrier for holes": {"bar": "missed, with too few cases, an error in a change of 0.43 eV, against a bar of 0.35 and 0.73 for predicting no change, and an error in a value of 0.58 eV, against a bar of 0.17", "least_change_taken_as_resolved": "0.75 eV"}}, "failed": {"barrier for electrons": "an error in a change of 0.83 eV, against a bar of 0.13 and 0.27 for predicting no change"}}, "warnings": "An alloy is one small ordered cell, the interfaces are undoped, and the atoms don't vibrate. Whether a layer could be grown, or would relax its strain, separate or take another structure, is untested. Each bulk layer keeps a centre of inversion, so a ferroelectric is calculated unpolarised. The superlattice's free planes can polarise. In five junctions with a titanate, barring their moves in the plane changed the r²SCAN line-up by up to 0.05 eV. Relaxed in the DFT code's r²SCAN, eleven alloys' lattice constants lay from 0.1% below to 0.8% above the interpolated ones, so an alloy's strains can be out by that much. Two B cations in equal amounts are in rock-salt order, whose gap may be far from a random alloy's. The layers share an AO plane at one interface and a BO₂ plane at the other, and the barriers are the mean of the two. Those planes leave no charge even where the cations' valences differ, so any electron gas is left out.", "definitions": "The barrier for electrons is the second layer's conduction edge less the first's, and that for holes is the first's valence edge less the second's. Of the four methods, the last is the result, and the only one that the check against measurements speaks of. The substrate only sets the lattice in the plane. Strain is positive under tension, against a lattice that in an alloy is interpolated linearly between calculated ones.", "barriers_from_the_first_layer_into_the_second_eV": {"r²SCAN": {"electrons": 0.203, "holes": 0.053}, "HSE06": {"electrons": 0.058, "holes": 0.051}, "dielectric-dependent hybrid": {"electrons": 0.133, "holes": 0.117}, "that hybrid with spin–orbit coupling": {"electrons": -0.013, "holes": 0.117}}, "calculated_alignment": "between straddling and staggered, as one barrier is under 0.1 eV", "layers": [{"material": "SrZr₀.₂₅Ti₀.₇₅O₃", "is_an_ordered_model_of_an_alloy": true, "strains_along_the_cell_vectors_in_the_plane_percent": [0.84, 0.84], "principal_strains_in_the_plane_percent": [0.84, 0.84], "strain_along_the_growth_percent": -0.09, "mean_bonds_A": {"Zr–O": 2.076, "Ti–O": 1.977}, "mean_B_O_B_angles_degrees": {"in the plane": 167.3, "across the plane": 170.1}, "electronic_permittivity_r2scan": 5.24, "share_of_exact_exchange": 0.191, "orbitals_of_the_edges_r2scan": {"valence": {"O 2p": 0.996}, "conduction": {"Ti 3d": 0.992}}, "gap_eV": {"r²SCAN": 2.371, "HSE06": 3.47, "dielectric-dependent hybrid": 3.672, "that hybrid with spin–orbit coupling": 3.671}, "structure_before_relaxing_A": {"symbols": ["O", "O", "O", "O", "O", "O", "O", "O", "O", "O", "O", "O", "Zr", "Ti", "Ti", "Ti", "Sr", "Sr", "Sr", "Sr"], "cell": [[5.643, 0.0, 0.0], [0.0, 5.643, 0.0], [0.0, 0.0, 7.874385]], "positions": [[1.269675, 1.551825, -0.196858], [4.091175, 1.269675, 0.196858], [1.551825, 4.373325, -0.196858], [4.373325, 4.091175, 0.196858], [0.282152, 0.0, 1.968596], [2.539348, 2.8215, 1.968596], [1.269675, 1.551825, 4.134051], [4.091175, 1.269675, 3.740334], [1.551825, 4.373325, 4.134051], [4.373325, 4.091175, 3.740334], [-0.282152, 0.0, 5.905789], [3.103652, 2.8215, 5.905789], [0.0, 0.0, 0.0], [2.8215, 2.8215, 0.0], [0.0, 0.0, 3.937192], [2.8215, 2.8215, 3.937192], [2.8215, 0.0, 1.968596], [0.0, 2.8215, 1.968596], [2.8215, 0.0, 5.905789], [0.0, 2.8215, 5.905789]]}, "structure_after_relaxing_A": {"symbols": ["O", "O", "O", "O", "O", "O", "O", "O", "O", "O", "O", "O", "Zr", "Ti", "Ti", "Ti", "Sr", "Sr", "Sr", "Sr"], "cell": [[5.643, 0.0, 0.0], [0.0, 5.643, 0.0], [0.005139, -0.022134, 7.906766]], "positions": [[1.245954, 1.649787, 7.786658], [3.970381, 1.23943, 0.113701], [1.677758, 4.381436, 7.793064], [4.402185, 3.971078, 0.120108], [0.179241, 0.005521, 2.050199], [2.659777, 2.826783, 1.99749], [1.440313, 1.375625, 4.067072], [4.259963, 1.427105, 3.841892], [1.388175, 4.193761, 4.064874], [4.207826, 4.245241, 3.839694], [5.468897, -0.027655, 5.856567], [2.988362, 2.794083, 5.909276], [0.0, -0.0, 0.0], [2.8215, 2.8215, 0.0], [0.002569, -0.011067, 3.953383], [2.824069, 2.810433, 3.953383], [2.814632, -0.034057, 2.04579], [0.011547, 2.7948, 2.047312], [2.833507, 0.011923, 5.860975], [-0.006408, 2.826066, 5.859454]]}}, {"material": "KTaO₃", "is_an_ordered_model_of_an_alloy": false, "strains_along_the_cell_vectors_in_the_plane_percent": [0.0, 0.0], "principal_strains_in_the_plane_percent": [0.0, 0.0], "strain_along_the_growth_percent": -0.0, "mean_bonds_A": {"Ta–O": 1.995}, "mean_B_O_B_angles_degrees": {"in the plane": 180.0, "across the plane": 180.0}, "electronic_permittivity_r2scan": 4.91, "share_of_exact_exchange": 0.204, "orbitals_of_the_edges_r2scan": {"valence": {"O 2p": 1.0}, "conduction": {"Ta 5d": 1.0}}, "gap_eV": {"r²SCAN": 2.626, "HSE06": 3.579, "dielectric-dependent hybrid": 3.922, "that hybrid with spin–orbit coupling": 3.775}, "structure_before_relaxing_A": {"symbols": ["O", "O", "O", "O", "O", "O", "O", "O", "O", "O", "O", "O", "Ta", "Ta", "Ta", "Ta", "K", "K", "K", "K"], "cell": [[5.643, 0.0, 0.0], [0.0, 5.643, 0.0], [0.0, 0.0, 7.98]], "positions": [[1.269675, 1.551825, -0.19951], [4.091175, 1.269675, 0.19951], [1.551825, 4.373325, -0.19951], [4.373325, 4.091175, 0.19951], [0.282136, 0.0, 1.995], [2.539364, 2.8215, 1.995], [1.269675, 1.551825, 4.18951], [4.091175, 1.269675, 3.79049], [1.551825, 4.373325, 4.18951], [4.373325, 4.091175, 3.79049], [-0.282136, 0.0, 5.985], [3.103636, 2.8215, 5.985], [0.0, 0.0, 0.0], [2.8215, 2.8215, 0.0], [0.0, 0.0, 3.99], [2.8215, 2.8215, 3.99], [2.8215, 0.0, 1.995], [0.0, 2.8215, 1.995], [2.8215, 0.0, 5.985], [0.0, 2.8215, 5.985]]}, "structure_after_relaxing_A": {"symbols": ["O", "O", "O", "O", "O", "O", "O", "O", "O", "O", "O", "O", "Ta", "Ta", "Ta", "Ta", "K", "K", "K", "K"], "cell": [[5.643, 0.0, 0.0], [0.0, 5.643, 0.0], [0.0, 0.0, 7.979833]], "positions": [[1.410542, 1.410984, 7.979311], [4.232042, 1.410516, 0.000522], [1.410958, 4.232484, 7.979311], [4.232458, 4.232016, 0.000522], [0.000791, -5.2e-05, 1.994958], [2.820709, 2.821448, 1.994958], [1.410542, 1.410984, 3.990439], [4.232042, 1.410516, 3.989395], [1.410958, 4.232484, 3.990439], [4.232458, 4.232016, 3.989395], [5.642209, 5.2e-05, 5.984875], [2.822291, 2.821552, 5.984875], [0.0, -0.0, 0.0], [2.8215, 2.8215, 0.0], [0.0, -0.0, 3.989917], [2.8215, 2.8215, 3.989917], [2.821659, -0.000217, 1.994958], [-0.000159, 2.821283, 1.994958], [2.821341, 0.000217, 5.984875], [0.000159, 2.821717, 5.984875]]}}], "superlattice": {"thicknesses_A": {"KTaO₃": 21.9, "SrZr₀.₂₅Ti₀.₇₅O₃": 25.7}, "atoms_held": [1, 3, 6, 8, 11, 14, 17, 20, 23, 26, 29, 31, 34, 36, 39, 42, 45, 48, 51, 53, 56, 59, 63, 66, 70, 73, 76, 79, 82, 85, 89, 92, 95, 98, 102, 105, 108, 111, 115, 118], "structure_before_relaxing_A": {"symbols": ["O", "O", "O", "O", "O", "O", "O", "O", "O", "O", "O", "O", "O", "O", "O", "O", "O", "O", "O", "O", "O", "O", "O", "O", "O", "O", "O", "O", "O", "O", "O", "O", "O", "Ta", "Ta", "Ta", "Ta", "Ta", "Ta", "Ta", "Ta", "Ta", "Ta", "Ta", "K", "K", "K", "K", "K", "K", "K", "K", "K", "K", "K", "O", "O", "O", "O", "O", "O", "O", "O", "O", "O", "O", "O", "O", "O", "O", "O", "O", "O", "O", "O", "O", "O", "O", "O", "O", "O", "O", "O", "O", "O", "O", "O", "O", "O", "O", "O", "O", "O", "O", "Zr", "Zr", "Zr", "Ti", "Ti", "Ti", "Ti", "Ti", "Ti", "Ti", "Ti", "Ti", "Ti", "Sr", "Sr", "Sr", "Sr", "Sr", "Sr", "Sr", "Sr", "Sr", "Sr", "Sr", "Sr", "Sr"], "cell": [[5.643, 0.0, 0.0], [0.0, 5.643, 0.0], [0.016702, -0.071936, 47.64153]], "positions": [[1.427244, 1.339048, 47.641008], [1.410542, 1.410984, 7.979311], [1.410542, 1.410984, 15.959144], [4.232042, 1.410516, 7.980355], [4.232042, 1.410516, 15.960188], [1.42766, 4.160548, 47.641008], [1.410958, 4.232484, 7.979311], [1.410958, 4.232484, 15.959144], [4.232458, 4.232016, 7.980355], [4.232458, 4.232016, 15.960188], [0.000791, -5.2e-05, 1.994958], [5.643791, -5.2e-05, 9.974791], [5.643791, -5.2e-05, 17.954624], [2.820709, 2.821448, 1.994958], [2.820709, 2.821448, 9.974791], [2.820709, 2.821448, 17.954624], [1.410542, 1.410984, 3.990439], [1.410542, 1.410984, 11.970272], [1.410542, 1.410984, 19.950105], [4.232042, 1.410516, 3.989395], [4.232042, 1.410516, 11.969228], [4.232042, 1.410516, 19.949061], [1.410958, 4.232484, 3.990439], [1.410958, 4.232484, 11.970272], [1.410958, 4.232484, 19.950105], [4.232458, 4.232016, 3.989395], [4.232458, 4.232016, 11.969228], [4.232458, 4.232016, 19.949061], [5.642209, 5.2e-05, 5.984875], [5.642209, 5.2e-05, 13.964708], [2.822291, 2.821552, 5.984875], [2.822291, 2.821552, 13.964708], [2.822291, 2.821552, 21.944541], [-0.0, -0.0, -0.0], [5.643, -0.0, 7.979833], [5.643, -0.0, 15.959666], [2.8215, 2.8215, 7.979833], [2.8215, 2.8215, 15.959666], [5.643, -0.0, 3.989917], [5.643, -0.0, 11.96975], [5.643, -0.0, 19.949583], [2.8215, 2.8215, 3.989917], [2.8215, 2.8215, 11.96975], [2.8215, 2.8215, 19.949583], [2.821659, -0.000217, 1.994958], [2.821659, -0.000217, 9.974791], [2.821659, -0.000217, 17.954624], [5.642841, 2.821283, 1.994958], [5.642841, 2.821283, 9.974791], [5.642841, 2.821283, 17.954624], [2.821341, 0.000217, 5.984875], [2.821341, 0.000217, 13.964708], [5.643159, 2.821717, 5.984875], [5.643159, 2.821717, 13.964708], [5.643159, 2.821717, 21.944541], [1.2421, 1.666388, 23.801124], [1.247239, 1.644254, 31.70789], [1.252378, 1.62212, 39.614656], [3.971666, 1.233897, 24.034933], [3.976805, 1.211763, 31.941699], [3.981944, 1.189629, 39.848465], [3.970381, 1.23943, 0.113701], [1.673904, 4.398037, 23.80753], [1.679043, 4.375903, 31.714296], [1.684182, 4.353769, 39.621062], [4.40347, 3.965545, 24.04134], [4.408609, 3.943411, 31.948106], [4.413748, 3.921277, 39.854872], [4.402185, 3.971078, 0.120108], [0.180526, -1.2e-05, 25.971431], [0.185665, -0.022146, 33.878197], [0.190804, -0.04428, 41.784963], [2.661062, 2.82125, 25.918722], [2.666201, 2.799116, 33.825488], [2.67134, 2.776982, 41.732254], [1.441598, 1.370092, 27.988304], [1.446737, 1.347958, 35.89507], [1.451876, 1.325824, 43.801836], [4.261248, 1.421572, 27.763124], [4.266387, 1.399438, 35.66989], [4.271526, 1.377304, 43.576656], [1.38946, 4.188228, 27.986106], [1.394599, 4.166094, 35.892872], [1.399738, 4.14396, 43.799638], [4.209111, 4.239708, 27.760926], [4.21425, 4.217574, 35.667692], [4.219389, 4.19544, 43.574458], [5.465043, -0.011054, 21.871033], [5.470182, -0.033188, 29.777799], [5.475321, -0.055322, 37.684565], [5.48046, 5.565544, 45.591331], [2.989647, 2.78855, 29.830508], [2.994786, 2.766416, 37.737274], [2.999925, 2.744282, 45.64404], [5.644285, -0.005533, 23.921232], [5.649424, -0.027667, 31.827998], [5.654563, -0.049801, 39.734764], [2.822785, 2.815967, 23.921232], [2.827924, 2.793833, 31.827998], [2.833063, 2.771699, 39.734764], [2.8215, 2.8215, 0.0], [5.646854, -0.0166, 27.874615], [5.651993, -0.038734, 35.781381], [5.657132, -0.060868, 43.688147], [2.825354, 2.8049, 27.874615], [2.830493, 2.782766, 35.781381], [2.835632, 2.760632, 43.688147], [2.815917, 5.60341, 25.967022], [2.821056, 5.581276, 33.873788], [2.826195, 5.559142, 41.780554], [0.012832, 2.789267, 25.968544], [0.017971, 2.767133, 33.87531], [0.02311, 2.744999, 41.782076], [2.829653, 0.028524, 21.875441], [2.834792, 0.00639, 29.782207], [2.839931, -0.015744, 37.688973], [2.84507, -0.037878, 45.595739], [5.637877, 2.820533, 29.780686], [5.643016, 2.798399, 37.687452], [5.648155, 2.776265, 45.594218]]}, "structure_after_relaxing_A": {"symbols": ["O", "O", "O", "O", "O", "O", "O", "O", "O", "O", "O", "O", "O", "O", "O", "O", "O", "O", "O", "O", "O", "O", "O", "O", "O", "O", "O", "O", "O", "O", "O", "O", "O", "Ta", "Ta", "Ta", "Ta", "Ta", "Ta", "Ta", "Ta", "Ta", "Ta", "Ta", "K", "K", "K", "K", "K", "K", "K", "K", "K", "K", "K", "O", "O", "O", "O", "O", "O", "O", "O", "O", "O", "O", "O", "O", "O", "O", "O", "O", "O", "O", "O", "O", "O", "O", "O", "O", "O", "O", "O", "O", "O", "O", "O", "O", "O", "O", "O", "O", "O", "O", "Zr", "Zr", "Zr", "Ti", "Ti", "Ti", "Ti", "Ti", "Ti", "Ti", "Ti", "Ti", "Ti", "Sr", "Sr", "Sr", "Sr", "Sr", "Sr", "Sr", "Sr", "Sr", "Sr", "Sr", "Sr", "Sr"], "cell": [[5.643, 0.0, 0.0], [0.0, 5.643, 0.0], [0.016702, -0.071936, 47.64153]], "positions": [[1.405918, 1.341098, 47.506615], [1.410542, 1.410984, 7.979311], [1.407289, 1.408949, 15.950599], [4.232042, 1.410516, 7.980355], [4.233548, 1.408994, 15.961782], [1.393936, 4.172722, 47.493274], [1.410958, 4.232484, 7.979311], [1.408097, 4.233199, 15.948254], [4.232458, 4.232016, 7.980355], [4.233225, 4.232694, 15.960101], [0.013363, 0.003409, 1.972974], [5.643791, -5.2e-05, 9.974791], [5.659658, -0.007078, 17.940017], [2.80519, 2.825546, 1.967825], [2.820709, 2.821448, 9.974791], [2.799857, 2.821353, 17.945604], [1.412951, 1.402451, 3.974885], [1.410542, 1.410984, 11.970272], [1.43633, 1.37691, 19.991824], [4.23879, 1.403919, 3.965841], [4.232042, 1.410516, 11.969228], [4.221886, 1.395767, 19.919233], [1.410921, 4.232003, 3.97544], [1.410958, 4.232484, 11.970272], [1.424213, 4.246184, 19.997881], [4.240736, 4.229941, 3.965104], [4.232458, 4.232016, 11.969228], [4.20927, 4.252792, 19.935796], [5.641832, -0.000116, 5.977112], [5.642209, 5.2e-05, 13.964708], [2.825321, 2.821265, 5.97695], [2.822291, 2.821552, 13.964708], [2.883875, 2.787976, 21.907466], [0.04802, -0.023324, 0.023892], [5.643, 0.0, 7.979833], [5.646666, 0.000931, 15.93821], [2.8215, 2.8215, 7.979833], [2.82255, 2.82297, 15.971666], [5.648421, 0.019013, 4.002691], [5.643, 0.0, 11.96975], [5.648732, 0.01637, 19.911213], [2.825545, 2.840956, 3.940166], [2.8215, 2.8215, 11.96975], [2.838057, 2.838891, 19.988743], [2.836508, 0.000192, 1.959255], [2.821659, -0.000217, 9.974791], [2.823579, 0.003571, 17.92896], [5.663783, 2.821461, 1.957898], [5.642841, 2.821283, 9.974791], [5.646452, 2.825305, 17.942945], [2.823443, 0.004878, 5.975404], [2.821341, 0.000217, 13.964708], [5.644458, 2.826713, 5.975328], [5.643159, 2.821717, 13.964708], [5.653992, 2.833702, 22.003629], [1.396082, 1.520363, 23.94691], [1.247239, 1.644254, 31.70789], [1.244406, 1.630515, 39.628328], [4.080019, 1.326787, 24.070312], [3.976805, 1.211763, 31.941699], [3.971749, 1.183265, 39.854029], [4.202446, 1.432458, -0.059448], [1.614876, 4.319791, 23.869712], [1.679043, 4.375903, 31.714296], [1.68925, 4.363379, 39.637539], [4.285819, 4.087367, 24.091166], [4.408609, 3.943411, 31.948106], [4.421418, 3.915197, 39.864973], [4.208702, 4.24323, -0.066038], [0.17411, -0.099347, 26.004128], [0.185665, -0.022146, 33.878197], [0.158633, -0.002703, 41.809063], [2.672523, 2.812289, 25.954317], [2.666201, 2.799116, 33.825488], [2.68658, 2.801301, 41.745365], [1.433141, 1.33453, 27.99591], [1.446737, 1.347958, 35.89507], [1.462238, 1.355376, 43.799855], [4.289566, 1.405555, 27.765687], [4.266387, 1.399438, 35.66989], [4.249047, 1.412063, 43.632061], [1.405998, 4.146313, 28.02661], [1.394599, 4.166094, 35.892872], [1.376677, 4.179187, 43.801195], [4.17929, 4.216706, 27.795502], [4.21425, 4.217574, 35.667692], [4.234958, 4.232445, 43.635669], [5.550115, -0.000327, 21.866631], [5.464491, -0.07228, 29.785408], [5.475321, -0.055322, 37.684565], [5.538648, 5.626528, 45.653952], [2.998224, 2.752139, 29.849451], [2.994786, 2.766416, 37.737274], [2.909375, 2.783946, 45.659394], [5.648138, 0.006003, 23.945302], [5.649424, -0.027667, 31.827998], [5.65648, -0.063766, 39.746434], [2.810279, 2.8402, 24.038521], [2.827924, 2.793833, 31.827998], [2.833911, 2.754906, 39.74601], [2.910426, 2.787691, -0.004701], [5.646083, 0.117699, 27.883935], [5.651993, -0.038734, 35.781381], [5.664871, -0.186726, 43.719994], [2.822432, 2.937661, 27.919], [2.830493, 2.782766, 35.781381], [2.835272, 2.631742, 43.709073], [2.808817, 5.686671, 25.964259], [2.821056, 5.581276, 33.873788], [2.833047, 5.49497, 41.791248], [-0.00012, 2.869395, 25.966865], [0.017971, 2.767133, 33.87531], [0.020377, 2.687657, 41.794747], [2.833112, 0.043427, 22.028722], [2.833481, 0.062895, 29.803626], [2.839931, -0.015744, 37.688973], [2.864751, -0.133613, 45.655121], [5.63586, 2.873855, 29.804026], [5.643016, 2.798399, 37.687452], [5.683433, 2.692483, 45.654997]]}}, "run_times": ["r²SCAN relaxation of a strained layer in the DFT code, 4 runs (20 atoms): 20 to 69 s each on 16 vCPUs (AMD EPYC, Intel Xeon).", "r²SCAN bands and permittivity of a strained layer in the DFT code, 2 runs (20 atoms): 50 to 137 s each on 16 vCPUs (AMD EPYC, Intel Xeon).", "r²SCAN, HSE06, dielectric-dependent hybrid and spin–orbit levels of a strained layer in the DFT code, 2 runs (20 atoms): 105 to 152 s each on 16 vCPUs (AMD EPYC, Intel Xeon).", "r²SCAN relaxation of the superlattice (120 atoms): 363 s on 16 vCPUs (Intel Xeon)."]}